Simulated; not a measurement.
{"formula": "Rb2AgCu2Cl6", "space_group": "C2/m", "property": "magnetic ground state among collinear orders", "method": {"name": "r²SCAN+rVV10", "program": "dft", "known_error": "On oxides and halides that come out as metals without a U in our tests, it told rightly whether a magnet has a net moment or is an antiferromagnet in 25 of 44, and gave moments to 32 of 38 that have no magnetic order. Its competing phases and elements may have used any of our builds. Put on one zero, their energies agreed within 0.13 meV per atom in nine of ten, but about one magnetic run in fifty ended in another state."}, "notes": ["The moments are spins alone, and a site's is that within a sphere whose radius is about 0.4 of its atom's shortest bond.", "A label such as Cl2 counts that element's sites, in the structure's order.", "r²SCAN binds monovalent Cu in halides too weakly against divalent Cu and the metal, by 0.3 to 0.5 eV for each Cu atom in our tests against measurement. So it makes the real CuCl, CuBr and CuI unstable, and halides with less Cu too stable.", "Without a U, r²SCAN+rVV10 can turn an insulating oxide or halide with moments into a metal.", "r²SCAN+rVV10 can give a metal moments that are too large, or that the real one lacks, and can choose the wrong order."], "caution": "Some of these results are doubtful; see the notes after them.", "structure": {"cell": {"a": 12.854, "b": 7.03, "c": 7.14, "beta": 116.92}, "sites": [["Rb", "4i", 0.2247, 0, 0.7012], ["Ag", "2a", 0, 0, 0], ["Cu", "4i", 0.4392, 0, 0.2891], ["Cl", "4i", 0.2515, 0, 0.1845], ["Cl", "8j", 0.0446, 0.2519, 0.2922]], "relaxed_in": "r²SCAN+rVV10", "starting_structure": "a calculated one from the Alexandria database"}, "values": {"magnetic_order": "antiferromagnetic", "kind_of_order_is_decided_in_this_method": true, "net_moment_μB_per_formula_unit": 0.0, "site_moments_μB": {"Cu": [0.24, -0.24], "Cl2": [0.04, -0.04]}, "list_of_orders": [{"order": "the ground state's order (spins opposed in all of the Cu–Cu pairs at 2.69 Å, all at 5.03 Å and all at 5.91 Å)", "energy_meV_per_magnetic_atom": -11.6}, {"order": "spins opposed in none of the Cu–Cu pairs at 2.69 Å, all at 5.03 Å and none at 5.91 Å", "energy_meV_per_magnetic_atom": -11.1}, {"order": "spins opposed in none of the Cu–Cu pairs at 2.69 Å, none at 5.03 Å and half at 5.91 Å", "energy_meV_per_magnetic_atom": -5.7}, {"order": "spins opposed in all of the Cu–Cu pairs at 2.69 Å, none at 5.03 Å and none at 5.91 Å", "energy_meV_per_magnetic_atom": -2.9}, {"order": "parallel spins", "energy_meV_per_magnetic_atom": 0}]}, "ground_state": {"method": "r²SCAN+rVV10", "program": "dft", "energy_above_hull_meV_per_atom": 38}, "notes_on_the_results": {"notes": ["By their coarse meshes of k-points, the list's energies can be several meV off.", "Spins are opposed in all of the Cu–Cu pairs at 2.69 Å. The spins form alternating (001) layers, 2.7 to 3.7 Å apart.", "This is the lowest state found from ten collinear starts. The list's distances and energies, per Cu, are from rougher runs with fewer k-points, on the structure relaxed from parallel spins. With the full k-points, and relaxed only where that promised a gain, this state lies 11.3 meV per Cu below parallel spins. Relaxing this order promised next to no gain, so its structure is the one to which the parallel start relaxed. The list leaves out further states, from −1.8 up.", "The ground state's Fermi level lies about 0.3 eV below a gap of about 2.2 eV, with 1 hole between them for every 11 atoms."]}}